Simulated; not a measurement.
{"formula": "CsLaTeS", "space_group": "R3m", "property": "spin–orbit splittings at the band edges", "method": {"name": "r²SCAN with spin–orbit coupling", "program": "dft", "known_error": "In our tests on 11 semiconductors with no atom heavier than tellurium, r²SCAN's split-off energies were typically 5% under the measured ones (in Carrier and Wei, arXiv:cond-mat/0403409), while its gaps are usually too narrow, and its spin splittings have had only one test against measurement (Sakano et al., arXiv:1205.3005)."}, "notes": ["The bands, and so the gap, were made self-consistent with spin–orbit coupling, with no atom moved.", "Coordinates of k are in the reciprocal axes of the conventional cell.", "The remaining notes are on the crystal's structure and ground state.", "The gap in r²SCAN+rVV10 is typically 20 to 30% too narrow, by our tests.", "With spin–orbit coupling a gap in r²SCAN+rVV10 is usually too narrow, so it needn't be nearer the real one than the gap without."], "caution": "Some of these results are doubtful; see the notes after them.", "structure": {"cell": {"a": 4.496, "c": 25.455}, "sites": [["Cs", "3a", 0, 0, 0], ["La", "3a", 0, 0, 0.4862], ["Te", "3a", 0, 0, 0.2277], ["S", "3a", 0, 0, 0.7651]], "relaxed_in": "r²SCAN+rVV10", "starting_structure": "a calculated one from the Open Quantum Materials Database"}, "values": {"r²SCAN_gap_without_the_coupling_eV": 1.94, "r²SCAN_gap_with_the_coupling_eV": 1.72, "valence_top_at": "Γ", "conduction_bottom_at": "zone-boundary point k = (0, 0.5, 1)", "valence_spin_splitting_meV": 0, "valence_spin_splitting_coefficient_α_eV_Å": "under 0.05", "conduction_spin_splitting_meV": 0, "conduction_spin_splitting_coefficient_α_eV_Å": 0.06}, "ground_state": {"method": "r²SCAN+rVV10", "program": "dft", "energy_above_hull_meV_per_atom": 27, "magnetic_order": "none"}, "notes_on_the_results": {"notes": ["Without the coupling, the valence edge at Γ has three levels within 613 meV. With it, the second pair of levels there lies 313 meV lower than the first, and the third 981 meV lower. The closest fit to one threefold level has a split-off energy of 612 meV. That doesn't count as a value, since levels so far apart may be unrelated, and fit by chance.", "Without the coupling, the conduction edge isn't a threefold level that lies clear of the other bands, so it gets no split-off energy.", "Spins at the valence edge: the band's two branches lie within 1 meV of each other. Near Γ they have no splitting that is linear in k, or one with a coefficient under 0.05 eV Å.", "Spins at the conduction edge: the band's two branches lie within 1 meV of each other. Near the zone-boundary point k = (0, 0.5, 1) they part by 2αk, with a linear coefficient α of 0.06 eV Å along [1 0 0], under 0.05 roughly along [1 2 0], and next to nothing at right angles to both. The spins mix Rashba's pattern with Dresselhaus's. Their component along any one axis makes up at most 87% of their squared length, with each direction of k weighted by its splitting squared. The points that are equivalent to it, or nearly, have other axes, and over them all the share is 44%. Rashba's pattern makes up 17% of the spins' squared length, with the same weights."]}, "run_times": {"this_property": ["r²SCAN single point, 2 runs (4 atoms): 10 s (64 k-points) and 16 s (338 k-points) on 4 vCPUs (Intel Xeon).", "r²SCAN single point with band energies, 2 runs (4 atoms, 64 k-points): 9 s (bands at 49 k-points) and 10 s (bands at 13 k-points) on 4 vCPUs (Intel Xeon).", "r²SCAN+SOC single point with band energies (4 atoms, 64 k-points, with a search for the band edges over many further k-points): 17 s on 16 vCPUs (Intel Xeon).", "Together these used 7.5 vCPU-minutes."]}}